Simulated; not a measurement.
{"material": "amorphous SiO₂/largely crystalline HfO₂ with an oxide layer of Ti, at 10.9×10¹⁴ cations/cm²", "family": "thinner and thicker dipole layers between amorphous silica and largely crystalline hafnia", "design": {"dopant": "Ti", "codopant": null, "share": 50, "cations": 12}, "added_cations_1e14_per_cm2": {"Ti": 10.88}, "method": "Learned potentials made this structure. NEP89 quenched the two films, and PET-MAD relaxed them, and then, with every mass set to 25 u, melted the middle of the stack at 5000 K, held it at 3200 K for 4.5 ps, cooled it to 1400 K in 9 ps and then to 100 K, and relaxed it. r²SCAN at 500 eV (PAW, Γ point, dipole correction) then relaxed it for up to 12 steps, towards 0.12 eV/Å. Atoms tagged 0 stayed where the potentials put them, and those tagged 2 moved as one body. The undoped stacks' and crystalline oxides' values were calculated beforehand in the DFT code, with the same PAW files. A threshold shift is the vacuum step of a blank, which is the same stack with a layer of HfO₂, less this stack's. The blank's layer has as many cations as this one. What HSE06 adds to the blank is taken from a blank with eight. No cell was tested for whether bonds still join the silica to the hafnia.", "check_against_measurements": "At this dose the method failed its check. With La, Al and Y, mean shifts from the blank were 0.37 V off, where predicting no shift gives 0.29, though the three came out in the measured order. From the stack with no layer, which wasn't the check's zero, they were 0.20 V off. The measured values were interpolated or scaled from other doses, and the other elements and quantities are unchecked at this one. Measured with Ti alone, in other stacks: about +0.25 V for 1 nm of its oxide (Maeng et al., Applied Physics Letters 96, 082905, 2010).", "limits": "There is no silicon channel, gate metal or fixed charge, and the layer was put at the interface by hand. The potentials have no explicit long-range electrostatics. PET-MAD's energies favour large dipoles more than r²SCAN's do, so it probably exaggerates differences between layers. The slab's free faces can set its gap. The melt's height is fixed by an assumed volume for each oxide, which the added thickness mostly repeats.", "note": "This is one small glass. Its step scatters from glass to glass by 0.6 to 1.2 V, depending on the layer, so only the mean of many is a prediction. A state's shares are as the DFT code divides it among the atoms, and another division would give other shares.", "zero_of_the_shifts": "The blank only adds HfO₂ to HfO₂, which should shift nothing, yet its vacuum step lies 0.41 ± 0.05 V from that of the stack with no layer, for an unknown cause. So the zero of these shifts is unsure by about that much, and those from the blank were mostly more negative than the measured ones. This layer's mean shift is negative from the blank and positive from the stack with no layer, so the calculation doesn't show which way it moves a threshold.", "threshold_shift_of_all_cells_V": {"mean": -0.198, "standard_error": 0.073, "cells": 126, "mean_from_the_stack_with_no_layer": 0.211}, "r2SCAN": {"vacuum_step_hafnia_less_silica_eV": -2.051, "slab_gap_eV": 3.315, "highest_filled_state_shares": {"O": 0.96, "Si": 0.01, "Hf": 0.01, "Ti": 0.02}, "lowest_empty_state_shares": {"O": 0.22, "Si": 0.0, "Hf": 0.02, "Ti": 0.76}, "threshold_shift_V": 0.614, "largest_force_left_eV_per_angstrom": 0.066, "dopants": {"Ti": {"effective_coordination_number": 4.19, "oxygen_bond_angstrom": 1.843, "share_of_its_oxygens_on_Si": 0.32, "share_of_its_oxygens_on_Hf": 0.5}}, "Si_O_Si_bridges": 40, "oxygens_on_one_Si": 16, "O_O_bonds": 0}, "structure_from_the_learned_potentials": {"cell_angstrom": [10.5, 10.5, 30.0], "elements": "O O O O Si O Si O O O O O Si O O Si Si Si O Si Si O O O Si O Si O O Si O O O Si O O O O O Si Si O O Si O O O O O Si Si O O O O O O Si Si O Si O O O Si Si O O Si O O Si O Hf Hf O O O O O O O O O O O O Hf O O Hf Hf O O O Hf Hf O O Hf O Hf Hf O Hf Hf Hf Hf O O Hf O Hf O O O O O O O O O O Hf O O O O Hf Hf Hf Hf O O O O Hf O Hf O O Hf O O Ti O Ti O Ti O Ti Ti O Ti O O Ti O O O Ti O O O O O O Ti O O Ti O O O O Ti O Ti O O", "tags": "010011110010000101000110111100010010000011101100100010111111000110101101212112222211122112221222111211121121112222121111211121222112122222212111111111111111111111111111111111111111", "positions_angstrom": [[7.958, 3.794, 7.533], [6.069, 8.457, 9.92], [5.118, 6.359, 5.233], [9.864, 5.05, 5.982], [2.903, 9.715, 9.434], [0.948, 2.906, 9.768], [4.576, 4.382, 9.906], [5.956, 1.203, 11.575], [9.252, 0.925, 7.684], [0.346, 1.408, 5.551], [1.754, 3.962, 13.785], [6.62, 9.999, 7.547], [1.799, 3.466, 8.495], [5.679, 4.941, 7.322], [5.818, 0.955, 5.374], [10.379, 7.196, 12.108], [1.825, 1.175, 6.229], [7.52, 0.759, 11.455], [1.164, 7.209, 6.44], [4.845, 2.131, 5.925], [5.746, 4.946, 5.689], [6.047, 3.692, 9.559], [9.173, 3.433, 14.163], [1.703, 10.051, 6.234], [0.999, 1.403, 10.44], [7.58, 5.089, 18.708], [6.272, 6.888, 10.314], [6.363, 6.745, 11.92], [5.318, 7.782, 7.562], [0.31, 5.913, 7.014], [3.46, 8.271, 5.888], [7.802, 9.018, 15.227], [8.858, 8.914, 8.713], [5.643, 9.071, 8.496], [2.952, 8.794, 10.734], [2.117, 8.838, 8.313], [7.311, 4.863, 5.224], [4.976, 3.59, 5.173], [1.847, 2.175, 7.517], [2.095, 8.552, 6.715], [9.093, 7.387, 9.25], [10.304, 0.396, 9.983], [4.648, 5.294, 13.416], [9.296, 1.217, 6.055], [10.128, 5.605, 12.321], [3.308, 3.971, 8.966], [4.357, 10.012, 8.814], [9.771, 6.56, 8.039], [7.719, 6.572, 9.628], [6.4, 3.652, 8.006], [5.002, 7.804, 5.962], [8.697, 2.614, 5.479], [10.038, 7.508, 10.556], [8.28, 0.032, 5.505], [7.768, 0.545, 9.874], [8.404, 1.98, 12.117], [5.046, 1.371, 16.196], [9.045, 0.024, 9.021], [9.22, 8.344, 17.994], [2.476, 9.81, 13.159], [6.719, 10.214, 5.91], [3.318, 1.574, 5.651], [5.481, 2.404, 7.435], [1.081, 1.556, 12.047], [7.999, 2.465, 13.624], [8.514, 4.124, 6.036], [2.326, 0.658, 9.852], [6.064, 8.851, 5.285], [5.255, 6.757, 13.1], [7.92, 9.988, 12.36], [1.253, 4.799, 7.746], [2.706, 8.469, 12.284], [6.207, 2.362, 23.004], [8.608, 9.325, 20.831], [7.672, 2.359, 24.396], [10.48, 10.398, 14.486], [1.801, 2.48, 19.803], [0.954, 5.862, 23.007], [0.954, 9.366, 23.003], [0.957, 2.365, 23.013], [8.93, 9.375, 22.806], [3.718, 7.616, 24.762], [7.41, 0.394, 20.598], [4.861, 7.726, 21.209], [1.489, 6.804, 17.648], [6.524, 4.107, 24.826], [3.681, 9.376, 22.807], [3.366, 2.273, 16.988], [10.064, 4.612, 17.52], [3.716, 4.114, 24.773], [5.094, 7.61, 23.297], [7.676, 5.859, 24.395], [10.056, 4.436, 20.856], [1.279, 7.614, 24.816], [8.932, 2.363, 22.814], [5.088, 0.612, 23.296], [3.658, 6.024, 20.703], [4.859, 0.603, 21.187], [4.688, 3.769, 18.076], [10.338, 0.615, 23.298], [9.954, 0.548, 21.213], [3.443, 9.248, 20.67], [1.063, 7.352, 19.682], [6.529, 7.61, 24.822], [1.102, 10.1, 16.155], [8.341, 2.323, 20.72], [7.676, 9.364, 24.392], [3.553, 2.08, 20.711], [2.296, 0.455, 21.025], [2.333, 7.584, 21.252], [2.426, 5.862, 24.392], [6.204, 9.361, 23.007], [2.425, 2.363, 24.401], [8.964, 4.114, 24.77], [2.878, 6.009, 15.758], [1.272, 0.612, 24.825], [7.492, 4.196, 21.086], [1.333, 0.876, 17.672], [5.072, 9.479, 19.273], [4.282, 3.748, 11.346], [8.963, 0.611, 24.771], [9.552, 9.574, 19.079], [4.465, 3.981, 20.943], [8.532, 5.829, 20.628], [6.521, 0.612, 24.822], [2.226, 1.231, 15.356], [3.714, 0.615, 24.769], [1.276, 4.116, 24.827], [10.341, 7.615, 23.294], [0.783, 0.59, 19.611], [0.596, 3.871, 19.167], [10.34, 4.111, 23.302], [5.438, 5.886, 19.703], [8.931, 5.865, 22.81], [8.968, 7.616, 24.763], [3.684, 5.86, 22.81], [2.425, 9.367, 24.391], [3.681, 2.367, 22.815], [5.088, 4.108, 23.301], [1.86, 5.4, 19.885], [6.205, 5.858, 23.01], [5.889, 7.698, 19.028], [10.053, 7.593, 21.175], [2.71, 8.892, 16.34], [2.156, 1.054, 13.489], [5.27, 7.461, 17.035], [6.788, 1.443, 16.262], [7.478, 7.677, 20.444], [8.255, 4.669, 17.062], [6.527, 3.15, 13.51], [5.928, 0.662, 19.266], [6.887, 7.604, 15.896], [4.97, 5.974, 9.9], [1.176, 5.375, 16.596], [3.751, 1.806, 13.206], [3.931, 3.51, 15.51], [3.319, 7.409, 17.048], [5.934, 7.31, 14.43], [4.161, 1.428, 18.838], [9.537, 8.059, 13.172], [5.845, 4.119, 19.293], [1.454, 7.461, 12.404], [10.165, 8.777, 16.778], [7.409, 3.124, 16.676], [0.146, 5.67, 15.13], [6.97, 0.45, 17.802], [3.572, 7.419, 18.967], [5.156, 2.571, 12.423], [9.736, 2.284, 19.287], [7.816, 1.188, 14.655], [8.891, 9.604, 13.892], [6.604, 2.43, 19.591], [9.652, 6.968, 18.808], [1.692, 9.236, 19.374], [4.018, 7.724, 12.788], [0.03, 4.564, 13.724], [7.602, 8.17, 17.788], [3.311, 4.702, 14.472], [7.825, 6.043, 15.997], [1.918, 3.827, 17.368]]}, "structure_after_r2SCAN": {"cell_angstrom": [10.5, 10.5, 30.0], "elements": "O O O O Si O Si O O O O O Si O O Si Si Si O Si Si O O O Si O Si O O Si O O O Si O O O O O Si Si O O Si O O O O O Si Si O O O O O O Si Si O Si O O O Si Si O O Si O O Si O Hf Hf O O O O O O O O O O O O Hf O O Hf Hf O O O Hf Hf O O Hf O Hf Hf O Hf Hf Hf Hf O O Hf O Hf O O O O O O O O O O Hf O O O O Hf Hf Hf Hf O O O O Hf O Hf O O Hf O O Ti O Ti O Ti O Ti Ti O Ti O O Ti O O O Ti O O O O O O Ti O O Ti O O O O Ti O Ti O O", "tags": "010011110010000101000110111100010010000011101100100010111111000110101101212112222211122112221222111211121121112222121111211121222112122222212111111111111111111111111111111111111111", "positions_angstrom": [[7.958, 3.794, 7.533], [6.038, 8.439, 9.924], [5.118, 6.359, 5.233], [9.864, 5.05, 5.982], [2.894, 9.728, 9.433], [0.939, 2.907, 9.769], [4.576, 4.317, 9.929], [5.859, 0.989, 11.568], [9.252, 0.925, 7.684], [0.346, 1.408, 5.551], [1.6, 3.8, 13.862], [6.62, 9.999, 7.547], [1.799, 3.466, 8.495], [5.679, 4.941, 7.322], [5.818, 0.955, 5.374], [10.386, 7.111, 12.107], [1.825, 1.175, 6.229], [7.443, 0.617, 11.438], [1.164, 7.209, 6.44], [4.845, 2.131, 5.925], [5.746, 4.946, 5.689], [6.057, 3.669, 9.562], [9.003, 3.321, 14.155], [1.703, 10.051, 6.234], [0.986, 1.403, 10.44], [7.396, 4.88, 18.744], [6.252, 6.874, 10.333], [6.286, 6.761, 11.952], [5.318, 7.782, 7.562], [0.31, 5.913, 7.014], [3.46, 8.271, 5.888], [7.573, 8.826, 15.196], [8.858, 8.914, 8.713], [5.643, 9.071, 8.496], [2.881, 8.838, 10.761], [2.117, 8.838, 8.313], [7.311, 4.863, 5.224], [4.976, 3.59, 5.173], [1.847, 2.175, 7.517], [2.095, 8.552, 6.715], [9.088, 7.383, 9.254], [10.293, 0.39, 9.986], [4.25, 5.384, 13.152], [9.296, 1.217, 6.055], [10.129, 5.515, 12.309], [3.306, 3.954, 8.976], [4.357, 10.012, 8.814], [9.771, 6.56, 8.039], [7.71, 6.576, 9.656], [6.4, 3.652, 8.006], [5.002, 7.804, 5.962], [8.697, 2.614, 5.479], [10.03, 7.479, 10.57], [8.28, 0.032, 5.505], [7.743, 0.496, 9.86], [8.284, 1.85, 12.117], [4.978, 1.285, 16.101], [9.043, 0.02, 9.016], [8.986, 8.137, 18.002], [2.221, 9.75, 13.223], [6.719, 10.214, 5.91], [3.318, 1.574, 5.651], [5.481, 2.404, 7.435], [1.03, 1.537, 12.055], [7.852, 2.33, 13.612], [8.514, 4.124, 6.036], [2.317, 0.677, 9.838], [6.064, 8.851, 5.285], [5.102, 6.755, 13.057], [7.855, 9.83, 12.318], [1.253, 4.799, 7.746], [2.639, 8.483, 12.301], [5.903, 2.158, 23.032], [8.327, 9.09, 20.857], [7.368, 2.156, 24.425], [10.225, 10.316, 14.531], [1.528, 2.255, 19.785], [0.65, 5.659, 23.035], [0.65, 9.163, 23.032], [0.653, 2.162, 23.042], [8.626, 9.172, 22.834], [3.414, 7.412, 24.791], [7.115, 0.141, 20.585], [4.592, 7.528, 21.234], [1.277, 6.601, 17.664], [6.22, 3.904, 24.854], [3.377, 9.173, 22.835], [3.391, 2.289, 16.88], [9.904, 4.394, 17.506], [3.412, 3.91, 24.802], [4.79, 7.407, 23.325], [7.373, 5.655, 24.424], [9.86, 4.322, 20.88], [0.975, 7.411, 24.844], [8.628, 2.159, 22.842], [4.784, 0.409, 23.324], [3.402, 5.813, 20.72], [4.569, 0.414, 21.202], [4.638, 3.64, 18.011], [10.034, 0.412, 23.327], [9.64, 0.344, 21.241], [3.167, 9.052, 20.699], [0.811, 7.157, 19.697], [6.226, 7.406, 24.85], [0.826, 9.963, 16.179], [8.033, 2.064, 20.769], [7.373, 9.16, 24.421], [3.287, 1.88, 20.698], [2.031, 0.265, 21.034], [2.065, 7.373, 21.267], [2.122, 5.659, 24.421], [5.9, 9.158, 23.035], [2.121, 2.16, 24.429], [8.66, 3.91, 24.798], [2.679, 5.909, 15.736], [0.969, 0.409, 24.853], [7.246, 3.98, 21.094], [0.628, 0.625, 17.69], [4.801, 9.293, 19.294], [4.27, 3.586, 11.33], [8.66, 0.408, 24.799], [9.292, 9.338, 19.122], [4.198, 3.782, 20.972], [8.305, 5.628, 20.651], [6.217, 0.409, 24.85], [2.076, 1.121, 15.478], [3.411, 0.412, 24.798], [0.972, 3.913, 24.856], [10.038, 7.412, 23.322], [0.467, 0.377, 19.64], [0.355, 3.676, 19.192], [10.036, 3.908, 23.33], [5.187, 5.691, 19.712], [8.627, 5.661, 22.838], [8.665, 7.413, 24.791], [3.38, 5.656, 22.838], [2.122, 9.163, 24.419], [3.378, 2.164, 22.843], [4.785, 3.905, 23.329], [1.635, 5.198, 19.88], [5.901, 5.654, 23.039], [5.622, 7.511, 19.056], [9.781, 7.397, 21.204], [2.479, 8.784, 16.453], [2.006, 1.01, 13.569], [5.04, 7.307, 17.053], [6.709, 1.242, 16.248], [7.212, 7.454, 20.464], [8.094, 4.488, 17.096], [6.374, 3.011, 13.483], [5.659, 0.463, 19.234], [6.684, 7.42, 15.934], [4.966, 5.916, 9.954], [1.018, 5.183, 16.59], [3.635, 1.64, 13.261], [3.924, 3.521, 15.397], [3.091, 7.279, 17.078], [5.758, 6.97, 14.491], [3.922, 1.297, 18.789], [9.535, 7.945, 13.193], [5.698, 3.954, 19.346], [1.473, 7.361, 12.386], [9.932, 8.552, 16.783], [7.311, 2.913, 16.689], [-0.04, 5.525, 15.133], [6.748, 0.254, 17.808], [3.335, 7.226, 18.993], [5.041, 2.354, 12.405], [9.425, 2.153, 19.382], [7.679, 1.03, 14.613], [8.733, 9.429, 13.895], [6.309, 2.21, 19.65], [9.411, 6.749, 18.818], [1.437, 9.036, 19.401], [4.044, 7.943, 12.842], [-0.119, 4.44, 13.724], [7.361, 7.988, 17.818], [3.146, 4.679, 14.394], [7.682, 5.886, 16.073], [1.799, 3.661, 17.357]]}, "run_times": ["melt and quench of 2 cells with the learned potential PET-MAD, 64 runs (180 atoms): 2,387 to 5,662 s each on 4 vCPUs (AMD EPYC, Intel Xeon).", "r²SCAN relaxation, 128 runs (180 atoms): 97 to 650 s each on 16 vCPUs (AMD EPYC, Intel Xeon).", "HSE06 single point, 4 runs (180 atoms): 464 to 600 s each on 16 vCPUs (AMD EPYC)."]}